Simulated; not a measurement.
{"formula": "ScPtAg", "space_group": "Cmcm", "property": "optical response and colour of a metal", "method": {"name": "r²SCAN", "program": "dft", "known_error": "In our tests on 21 metals, its reflectance near 633 nm missed the measured one by 4 percentage points in the median, but by 19 to 28 in copper, TiN and AuAl₂, and in an earlier test by 38 in VN."}, "notes": ["The spectrum is that of independent particles, without local fields or spin–orbit coupling. The free electrons' damping isn't calculated, but taken as 0.1 eV. The transitions between bands are smeared by 0.1 eV, and their lifetimes, which would smooth peaks and dips, are left out.", "A reflectance is a flat surface's at normal incidence, and the colour is that of its mirror reflection in daylight. They and ε are means over polarisations. The film is free-standing and has that mean ε, and the sunlight is AM1.5G. The sphere is far smaller than the wavelength, and a value for a range is a mean over photon energy. The dip is the lowest clear local minimum from 390 to 750 nm, and its place is only rough.", "r²SCAN puts the filled d bands of Ag too high, so any transitions from them begin too low, in a true metal by some tenths of an eV.", "The lowest plasmon is taken as the first energy at which ε₁ rises through zero with an ε₂ under 2, or under 5 if that zero is sharp. The strongest peak of energy loss can lie far higher. Over 8 eV ε₁ often grazes zero, so the plasmon can be many eV wide, and another zero could have counted. Its energy hasn't been tested against measurement."], "structure": {"cell": {"a": 3.458, "b": 13.921, "c": 4.358}, "sites": [["Sc", "4c", 0, 0.0878, 0.25], ["Pt", "4c", 0, 0.429, 0.25], ["Ag", "4c", 0, 0.7603, 0.25]], "relaxed_in": "r²SCAN", "starting_structure": "a calculated one from the Alexandria database"}, "values": {"unscreened_plasma_energy_of_free_electrons_eV": 4.51, "least_unscreened_plasma_energy_over_polarisations_eV": 2.84, "polarisation_of_plasmon_and_onset": "along a", "lowest_plasmon_eV": 11.25, "interband_onset_eV": null, "reflectance_percent": {"450 nm": 41, "550 nm": 50, "633 nm": 53, "650 nm": 54}, "permittivity_at_633_nm": {"ε1": -2.0, "ε2": 17}, "dip_in_reflectance": {"wavelength_nm": 400, "reflectance_percent": 34}, "interband_ε2": {"0.5 eV": 29, "0.75 eV": 27, "1 eV": 26, "1.25 eV": 22, "1.5 eV": 21, "2 eV": 16, "3 eV": 8.4, "5 eV": 11}, "plasmonic_quality_−ε1/ε2_at_633_nm": 0.12, "colour_CIELAB": {"L*": 76, "a*": -2, "b*": 10, "C*": 10}, "sunlight_absorbed_by_an_opaque_piece_percent": 45, "daylight_through_a_10_nm_film_percent": 30, "width_of_hyperbolic_range_eV": 0.0, "absorption_of_a_small_sphere_in_water_um2_per_um3": {"400 to 700 nm": 20, "700 to 1350 nm": 6.2}, "mean_interband_ε2_from_800_to_2500_nm": 25}, "ground_state": {"method": "r²SCAN", "program": "dft", "energy_above_hull_meV_per_atom": 55, "magnetic_order": "none"}, "notes_on_the_results": {"notes": ["The free electrons' plasma energy is 4.51 eV (5.8 along a, 2.8 along b and 4.3 along c). The plasmon is given for light polarised along a, where the crystal conducts best. That polarisation's ε₁ first rises through zero at 2.64 eV, but with an ε₂ of 7.5 that is too damped to count as a plasmon. The lowest zero that is sharp, or has little loss, is the plasmon at 11.25 eV.", "Up to 8 eV, the mean ε₂ of the transitions between bands has a local peak of 15 at 4.4 eV. For light polarised along a, the ε₂ of the transitions between bands is already over 1 at 0.3 eV, the lowest energy that is looked at, so no onset is given. A clear window, in which it stays under 1 just above the plasmon, is looked for only where the plasmon lies under 5 eV.", "At 633 nm, depending on the polarisation, it reflects 51% along a, 51% along b and 58% along c, a contrast of 7 points.", "Between 0.5 and 5 eV, a small sphere of it in water absorbs with its most prominent peak at 2.92 eV, where its cross-section for each volume is 27 μm² per μm³ and ε is 1.5 + 6.8i for the polarisation that absorbs most. By 5 eV that cross-section has risen further, to 47. The sphere's plasmon needs ε₁ near −3.5 and a small ε₂.", "From 0.59 eV to 1.73 eV, ε₁ is negative for one polarisation and positive for another, and that is the widest of several such stretches. But to count as hyperbolic it has to be larger in size than ε₂ in both, and no such range is 0.05 eV wide. Within that stretch it comes nearest at 1.16 eV, where ε is −18 + 14i along a, 1.4 + 31i along b and 8.5 + 26i along c."]}, "run_times": {"this_property": ["r²SCAN single point with independent-particle optics (6 atoms, 640 k-points, 320-point k-mesh for the optics, 102 bands, k·p interpolation between the k-points): 71 s on 4 vCPUs (AMD EPYC)."]}}